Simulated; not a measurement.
{"formula": "Ba2CdZnO2Se2", "space_group": "P3m1", "property": "effective masses", "method": {"name": "r²SCAN without spin–orbit coupling or phonons, as the bare bands' conductivity masses, averaged over each edge's carriers at 300 K", "program": "The DFT code and BoltzTraP2 26.3.1", "known_error": "In our tests against HSE06 with spin–orbit coupling, r²SCAN's mean masses were 8% off for the electrons of 12 semiconductors and 13% off for the holes of nine, which were mostly too light."}, "notes": ["A carrier's mass is the harmonic mean over directions.", "The distance to the next band is the least at one k-point, among the states within 0.1 eV of the edge.", "The remaining notes are on the crystal's structure and ground state.", "The gap of an oxide of Zn, Cd, In or tetravalent Sn in r²SCAN is often half the real one."], "values": {"electron_mass_mₑ": 0.24, "electron_masses_by_direction_mₑ": {"in the ab plane": 0.18, "along c": 0.55}, "electron_density_of_states_mass_mₑ": 0.25, "effective_density_of_conduction_states_at_300_K_per_cm3": 3.2e+18, "conduction_bottom_at": "Γ", "distance_to_the_next_conduction_band_eV": 0.39, "hole_mass_mₑ": 1.1, "hole_masses_by_direction_mₑ": {"in the ab plane": 0.79, "along c": 12}, "hole_density_of_states_mass_mₑ": 2.2, "effective_density_of_valence_states_at_300_K_per_cm3": 8.2e+19, "valence_top_at": "Γ", "distance_to_the_next_valence_band_eV": 0.0}, "structure": {"cell": {"a": 4.233, "c": 12.513}, "sites": [["Ba", "1a", 0, 0, 0], ["Ba", "1b", "1/3", "2/3", 0.4829], ["Cd", "1c", "2/3", "1/3", 0.7134], ["Zn", "1c", "2/3", "1/3", 0.212], ["O", "1c", "2/3", "1/3", 0.0616], ["O", "1c", "2/3", "1/3", 0.5436], ["Se", "1a", 0, 0, 0.28], ["Se", "1b", "1/3", "2/3", 0.7986]], "relaxed_in": "r²SCAN", "starting_structure": "a calculated one from the Open Quantum Materials Database"}, "ground_state": {"method": "r²SCAN", "program": "dft", "energy_above_hull_meV_per_atom": 24, "magnetic_order": "none"}, "notes_on_the_results": {"notes": ["Two bands meet at the valence top, to within 5 meV."]}, "run_times": {"this_property": ["r²SCAN single point with band energies, 4 runs (8 atoms, 72 k-points): from 9 s (bands at 29 k-points) to 19 s (bands at 50 k-points) on 4 vCPUs, summing to 55 s.", "r²SCAN single point with band energies, 2 runs (8 atoms, 72 k-points, bands at 320 k-points): 17 to 22 s each on 16 vCPUs (Intel Xeon).", "BoltzTraP2, band interpolation and Boltzmann transport (8 atoms, 7 bands, 183 irreducible k-points): 36 s on 4 vCPUs (AMD EPYC).", "Together these used 16 vCPU-minutes."]}}